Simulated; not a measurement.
{"formula": "Sr2NiCu6Zn", "space_group": "C2/m", "property": "Bader charges", "method": {"name": "r²SCAN, with Bader's analysis of the density", "program": "our DFT code", "known_error": "In our tests on over 100 crystals, our DFT code's and VASP's mean charges of an element differed by 0.01 e in the median, and by about 0.3 e at most, in perchlorates, where our DFT code's match a calculation with all the electrons."}, "notes": ["Sites are numbered by element in the order of the structure's list, and are given only where an element's atoms differ by 0.05 e or more.", "A Bader charge is not an oxidation state: in a salt it's usually smaller, and in an alloy it also counts how the atoms share the space.", "Our own script averages the atoms' charges, and gives any maximum of the density on a bond between two like atoms of a non-metal or metalloid to those atoms.", "Electrons between the atoms, as in an electride, count as an atom's unless the density has a maximum there."], "values": {"mean_charges_e": {"Sr": 1.38, "Ni": -0.45, "Cu": -0.36, "Zn": -0.14}, "charges_of_unlike_sites_e": {"Cu1": -0.28, "Cu2": -0.4}, "mean_basin_volumes_Å3": {"Sr": 19.6, "Ni": 18.6, "Cu": 17.5, "Zn": 19.1}}, "structure": {"cell": {"a": 11.967, "b": 4.989, "c": 8.265, "beta": 132.57}, "sites": [["Sr", "4i", 0.2612, 0, 0.7055], ["Ni", "2a", 0, 0, 0], ["Cu", "4i", 0.2488, 0, 0.0919], ["Cu", "8j", 0.0327, 0.2466, 0.7837], ["Zn", "2d", 0, 0.5, 0.5]], "relaxed_in": "r²SCAN", "starting_structure": "a calculated one from the Alexandria database"}, "ground_state": {"method": "r²SCAN", "program": "our DFT code", "energy_above_hull_meV_per_atom": 68, "magnetic_order": "none"}, "run_times": {"this_property": ["Our DFT code, r²SCAN single point with Bader charges (10 atoms, 500 k-points): 21 s on 16 vCPUs (AMD EPYC)."]}}